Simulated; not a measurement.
{"formula": "Ag2NiV2Te6", "space_group": "P-1", "property": "Bader charges", "method": {"name": "r²SCAN+rVV10, with Bader's analysis of the density", "program": "our DFT code", "known_error": "In our tests on over 100 crystals, our DFT code's and VASP's mean charges of an element differed by 0.01 e in the median, and by about 0.3 e at most, in perchlorates, where our DFT code's match a calculation with all the electrons."}, "notes": ["Sites are numbered by element in the order of the structure's list, and are given only where an element's atoms differ by 0.05 e or more.", "A Bader charge is not an oxidation state: in a salt it's usually smaller, and in an alloy it also counts how the atoms share the space.", "Our own script averages the atoms' charges, and gives any maximum of the density on a bond between two like atoms of a non-metal or metalloid to those atoms.", "Electrons between the atoms, as in an electride, count as an atom's unless the density has a maximum there.", "The values leave out spin–orbit coupling.", "The remaining notes are on the crystal's structure and ground state.", "A non-collinear magnetic order, of which none was calculated, may be lower.", "r²SCAN+rVV10 can give a metal moments that are too large, or that the real one lacks, and can choose the wrong order."], "caution": "The crystal's structure or ground state is in some doubt; see the notes after the results.", "structure": {"cell": {"a": 6.497, "b": 6.551, "c": 7.682, "alpha": 88.9, "beta": 88.39, "gamma": 62.74}, "sites": [["Ag", "2i", 0.2245, 0.0405, 0.4786], ["Ni", "1a", 0, 0, 0], ["V", "2i", 0.3439, 0.3572, 0.9974], ["Te", "2i", 0.0053, 0.3134, 0.1979], ["Te", "2i", 0.2981, 0.6928, 0.2148], ["Te", "2i", 0.334, 0.0037, 0.8139]], "relaxed_in": "r²SCAN+rVV10", "starting_structure": "a calculated one from the Alexandria database"}, "values": {"mean_charges_e": {"Ag": 0.18, "Ni": 0.16, "V": 1.11, "Te": -0.46}, "charges_of_unlike_sites_e": {"Te1": -0.45, "Te2": -0.5, "Te3": -0.41}, "mean_basin_volumes_Å3": {"Ag": 25.4, "Ni": 12.3, "V": 12.0, "Te": 33.8}}, "ground_state": {"method": "r²SCAN+rVV10", "program": "our DFT code", "energy_above_hull_meV_per_atom": 125, "magnetic_order": "antiferromagnetic", "kind_of_order_is_decided_in_this_method": false}, "notes_on_the_results": {"notes": ["The remaining notes are on the crystal's structure and ground state.", "The crystal's relaxation began in space group C2/m with 11 atoms in the primitive cell, and didn't keep that symmetry.", "The magnetic order is undecided, since the lowest states are too close to rank with confidence.", "Spin–orbit coupling takes the ground state's density of states at the Fermi level from 0.21 to 0.25 per eV per atom."]}, "run_times": {"this_property": ["Our DFT code, r²SCAN+rVV10 single point with Bader charges (22 atoms, 192 k-points, spin-polarised): 5.7 min on 16 vCPUs (AMD EPYC)."]}}